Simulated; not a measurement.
{"formula": "CoRh5Ir2", "space_group": "I4/mmm", "property": "electric field gradients and quadrupole couplings", "method": {"name": "r²SCAN", "program": "dft", "known_error": "These runs use the DFT code's usual PAW data, as the ground state did."}, "notes": ["The gradients are for atoms at rest. Vzz is the tensor's principal value of largest size. A coupling is the size of eQVzz/h, for the isotope's tabulated quadrupole moment Q (Stone, IAEA, INDC(NDS)-0833, 2021). A site's number counts its element's sites in the structure's order.", "Spin–orbit coupling is left out, which can move the gradients at and beside Ir. In our tests it moved some heavy elements' by next to nothing, and Bi's in Bi₂Se₃ by over half.", "The remaining notes are on the crystal's structure and ground state.", "r²SCAN puts the magnetic metals Cr, Fe and Co too low in energy beside many of their compounds, so one that has been made can seem unstable, most of all where that element is among its competing phases.", "r²SCAN can give a metal moments that are too large, or that the real one lacks, and can choose the wrong order."], "caution": "Some of these results are doubtful; see the notes after them.", "values": {"sites": {"Co": {"Vzz_1e21_V_per_m2": 4.46, "asymmetry": 0.03, "isotope": "59Co", "quadrupole_coupling_size_MHz": 45.3, "highest_NQR_line_MHz": 9.71}, "Rh1": {"Vzz_1e21_V_per_m2": 0.56, "asymmetry": 0.79}, "Rh2": {"Vzz_1e21_V_per_m2": -1.06, "asymmetry": 0.28}, "Ir": {"Vzz_1e21_V_per_m2": -0.31, "asymmetry": 0.44, "Vzz_axis": "at right angles to c", "isotope": "191Ir", "quadrupole_coupling_size_MHz": 6.17, "highest_NQR_line_MHz": 3.18}}}, "structure": {"cell": {"a": 3.797, "c": 15.084}, "sites": [["Co", "2a", 0, 0, 0], ["Rh", "2b", 0, 0, 0.5], ["Rh", "8g", 0, 0.5, 0.1238], ["Ir", "4e", 0, 0, 0.2493]], "relaxed_in": "r²SCAN", "starting_structure": "a calculated one from the Alexandria database"}, "ground_state": {"method": "r²SCAN", "program": "dft", "energy_above_hull_meV_per_atom": 38, "magnetic_order": "antiferromagnetic"}, "notes_on_the_results": {"notes": ["At Ir, a coarser mesh of k-points changes the gradient by 15%.", "By Löwdin's projections in the DFT code, Ir's d orbitals hold 7.83 electrons, and dxy + dx²−y² − (dxz + dyz)/2 − dz² is +0.01, with z along the axis of Vzz. These counts move charge from anions to cations, so they compare only between sites with like neighbours, and to about 0.03 electron. A positive imbalance makes Vzz more positive, but uneven p orbitals, which aren't counted, often outweigh it.", "The gradient at Ir is less sure than the known error says.", "At Co, Rh1 and Rh2, a coarser mesh of k-points may change the gradient by up to a quarter, or by 0.04 × 10²¹ V/m² where it is small.", "The gradients are those of the magnetic state, whose order, uneven filling of the orbitals or slight distortion can give a site a gradient or an asymmetry that the structure's symmetry forbids. Where it makes a site's atoms differ, the largest is given. Vzz runs from −1.06 to −0.90 at Rh2. An NQR line leaves out the hyperfine field of that order, which would split it."]}, "run_times": {"this_property": ["r²SCAN single point with electric field gradients (16 atoms, 972 k-points, spin-polarised): 5.8 min on 16 vCPUs (Intel Xeon).", "r²SCAN single point with electric field gradients on a coarser k-mesh as a check (16 atoms, 450 k-points, spin-polarised): 90 s on 16 vCPUs (Intel Xeon).", "r²SCAN single point (16 atoms, 450 k-points, spin-polarised): 88 s on 16 vCPUs (AMD EPYC).", "Together these used 2.3 vCPU-hours."]}}